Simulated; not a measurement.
{"formula": "BaYAgS3", "space_group": "C2/m", "property": "band gap under pressure", "method": {"name": "r²SCAN+rVV10, from cells of slightly less and more volume with the shape and atoms relaxed, at 0 K", "program": "dft", "known_error": "In our tests of r²SCAN on nine mostly stiff crystals without moments, the gap's dE/d ln V was on average 1.0 eV from the measured one and its dE/dP 7 meV per GPa, though a soft crystal's error per GPa can be many times that."}, "notes": ["The remaining notes are on the crystal's structure and ground state.", "r²SCAN+rVV10 puts Cu's and Ag's filled d levels too high, so such a compound's gap is typically 0.6 to 1.1 eV too narrow, and can close."], "caution": "The crystal's structure or ground state is in some doubt; see the notes after the results.", "structure": {"cell": {"a": 17.456, "b": 4.042, "c": 8.522, "beta": 103.05}, "sites": [["Ag", "4i", 0.0185, 0, 0.71], ["Ba", "4i", 0.3648, 0, 0.93], ["Y", "4i", 0.3363, 0, 0.4186], ["S", "2a", 0, 0, 0], ["S", "2d", 0, 0.5, 0.5], ["S", "4i", 0.1737, 0, 0.3681], ["S", "4i", 0.1765, 0, 0.8041]], "relaxed_in": "r²SCAN+rVV10", "starting_structure": "a calculated one from the Open Quantum Materials Database"}, "values": {"gap_slope_with_pressure_meV_per_GPa": -46.8, "gap_slope_with_log_volume_eV": 2.98, "least_direct_gap_slope_with_log_volume_eV": 2.9, "hydrostatic_bulk_modulus_GPa": 63.8}, "ground_state": {"method": "r²SCAN+rVV10", "program": "dft", "energy_above_hull_meV_per_atom": 17, "band_gap_eV": 1.19, "magnetic_order": "none"}, "notes_on_the_results": {"notes": ["With 2% less and more volume (steps of 0.02 in ln V), and the shape and atoms relaxed, the pressure changes by +1.34 and −1.22 GPa, which is a bulk modulus of 63.8 GPa. Each 1% of volume changes a by 0.36%, b by 0.31% and c by 0.32%, and the angles too.", "The r²SCAN+rVV10 gap changes by −61 meV when squeezed and by +59 meV when stretched, so dE/d ln V is 2.98 eV and dE/dP is −46.8 meV per GPa.", "The least direct gap changes by −59 meV when squeezed and by +57 meV when stretched, so its dE/d ln V is 2.90 eV and its dE/dP is −45.4 meV per GPa.", "The remaining notes are on the crystal's structure and ground state.", "The crystal lies 17 meV per atom above another structure of this formula, one from OQMD in space group Cmcm."]}, "run_times": {"this_property": ["r²SCAN+rVV10 relaxation in a fixed cell, 7 runs (12 atoms, 162 k-points): from 13 s (2 steps) to 26 s (4 steps) on 16 vCPUs, summing to 2.2 min.", "r²SCAN+rVV10 single point with band energies, 3 runs (12 atoms, 36 k-points, bands at 45 k-points): 7 to 8 s each on 16 vCPUs (AMD EPYC), summing to 22 s.", "Together these used 41 vCPU-minutes."]}}